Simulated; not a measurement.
{"formula": "Ag", "space_group": "Fm-3m", "property": "sound speeds, the Debye temperature, and rough estimates of the thermal conductivity", "method": {"name": "Christoffel's equation for sound, starting from the crystal as relaxed in optB88-vdW", "program": "VASP 6.6.1", "run_in": "optB88-vdW", "by_quantity": ["Debye temperature, longitudinal speed of sound, transverse speed of sound: optB88-vdW, from the elastic constants"], "in_general": "The elastic constants, from strained cells in the ground state's own method, give the speeds and the Debye temperature. Cahill's model gives the conductivity of a glass, and Slack's formula a rough one for the crystal, with no scattering calculated and the anharmonicity guessed from Poisson's ratio. In our test on 51 measured crystals, with r²SCAN's elastic constants, Slack's was typically off by a factor of 2.6, either way. The ground state's own program gives the stresses. Our own scripts fit the elastic constants to them, and apply the published formulas."}, "values": {"longitudinal_sound_speed_of_a_polycrystal_in_km/s": 3.63, "shear_sound_speed_of_a_polycrystal_in_km/s": 1.63, "Debye_mean_of_the_sound_speeds_in_km/s": 1.82, "highest_sound_speed_in_any_direction_in_km/s": 3.87, "lowest_sound_speed_in_any_direction_in_km/s": 1.2, "acoustic_impedance_of_a_polycrystal_in_MRayl": 36.8, "Debye_temperature_from_the_elastic_constants_in_K": 208, "least_lattice_thermal_conductivity_at_300_K_by_Cahill's_model_in_W/(m_K)": 0.54, "lattice_thermal_conductivity_at_300_K_by_Slack's_formula_in_W/(m_K)": null}, "structure": {"cell": {"a": 4.134}, "sites": [["Ag", "4a", 0, 0, 0]], "relaxed_in": "optB88-vdW", "starting_structure": "a measured one from the Crystallography Open Database"}, "notes_on_the_results": {"notes": ["Sound, from the elastic constants by VASP's optB88-vdW: in a polycrystal 3.63 km/s lengthwise and 1.63 in shear, from a bulk modulus of 97.3 GPa, a shear modulus of 27.1 GPa and a density of 10.14 g/cm³. Its acoustic impedance is 36.8 MRayl.", "The three waves' speeds in km/s are 3.39, 2.01 and 2.01 along a. Over all directions they range from 1.20 to 3.87.", "Debye temperature: 208 K, from a mean speed of 1.82 km/s, which is over the single crystal's directions and weights the slowest waves most.", "Cahill's model gives 0.54 W/(m K) at 300 K for the conductivity that its lattice would have as a glass, which is roughly the least that it could have.", "In optB88-vdW it is a metal, whose electrons carry and scatter heat, so Slack's estimate is left out."]}, "run_times": {"this_calculation": ["The learned potential PET-OMat, finite-difference Hessian to precondition DFT's relaxation, 2 runs (1 atom): 1 s each on 4 vCPUs (AMD EPYC).", "VASP, optB88-vdW relaxation in a fixed cell for the elastic constants, 2 runs (1 atom, 28×28×28 k-mesh, 1 step): 80 s to 1.7 min each on 16 vCPUs.", "Together these used 48 vCPU-minutes."]}}